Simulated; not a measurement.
{"formula": "SrMg2Al", "space_group": "Cmcm", "property": "orbital make-up of the electronic states", "method": {"name": "r²SCAN, with Löwdin's projections of the states", "program": "our DFT code", "known_error": "In our tests on 61 crystals, our DFT code and VASP agreed within 0.05 eV on a centre and 1 point on a share nine times in ten, but another choice of orbitals often changes a share by 10 to 60% of itself, and typically moves a centre by 0.1 eV, or by 0.3 for an early metal's d and 0.7 for a metal's p."}, "notes": ["Our DFT code projects the states on free atoms' orbitals, made orthogonal by Löwdin's method, and our own script averages over energy, so counts and shares are approximate.", "A shell's centre is the mean energy of the middle 80% of its filled states, over all its element's atoms, and its marks are the means around their 10% and 90% points. Its count includes its share of the bonds, so a formally empty shell has one too.", "Energies are from the Fermi level, and states are counted down to −17 eV. A shell may have gaps between its marks, so its centre is a mean and needn't be a level. Weight in a distant band can pull a mark far out, and the centre too.", "Densities of states are of both spins, and are converged to about 5%, except beside narrow peaks and in dips. Those at the Fermi level are averaged over about 0.1 eV, so beside a steep edge they take in its tail.", "The rest of the states lies in shells that aren't named, such as most elements' outer s, or in no orbital, as between the atoms. Most metals' empty p shells aren't projected on, so their neighbours' counts and shares take in part of that weight.", "The empty d shell of Sr is projected on for the shares, and not for the counts.", "The d shell of Sr is wide enough to take in part of the neighbours' states, so its weight at the Fermi level can be too high."], "values": {"filled_shells": {"Al 3p": {"electrons_per_atom": 3.7, "centre_eV": -1.55, "lower_mark_eV": -3.5, "upper_mark_eV": -0.3}}, "states_at_the_fermi_level_per_eV_per_atom": 0.47, "mean_states_per_eV_per_atom_in_ranges_from_the_fermi_level": {"−1.5 to 0 eV": 0.59, "−0.3 to 0 eV": 0.67, "0 to 0.3 eV": 0.39, "0 to 1.5 eV": 0.42}, "shares_at_the_fermi_level_percent": {"Al 3p": 39, "Sr 4d": 38, "the rest": 23}, "states_at_the_fermi_level_per_eV_per_atom_of_its_element": {"Sr 4d": 0.72, "Al 3p": 0.74}}, "structure": {"cell": {"a": 4.732, "b": 11.712, "c": 7.943}, "sites": [["Sr", "4c", 0, 0.0693, 0.25], ["Mg", "8f", 0, 0.3529, 0.0581], ["Al", "4c", 0, 0.7841, 0.25]], "relaxed_in": "r²SCAN", "starting_structure": "a calculated one from the Alexandria database"}, "ground_state": {"method": "r²SCAN", "program": "our DFT code", "energy_above_hull_meV_per_atom": 25, "magnetic_order": "none"}, "notes_on_the_results": {"notes": ["Within 1.5 eV of the Fermi level the density of states, per eV and atom and averaged over about 0.1 eV, is highest (0.91) at the upper end of that range. Within 1.5 eV of the Fermi level it is lowest (0.16) at +0.60 eV."]}, "run_times": {"this_property": ["Our DFT code, r²SCAN single point with density of states, 2 runs (8 atoms, 320 k-points, 2,025-point k-mesh for the density of states): 20 s each on 16 vCPUs (AMD EPYC).", "Of these, the runs added for the analysis of the shells (methods run: r²SCAN) used 5.3 vCPU-minutes.", "Of these, the runs added for the analysis of the Fermi level (methods run: r²SCAN) used 5.3 vCPU-minutes.", "A calculation may also rest on runs that weren't added for it."]}}